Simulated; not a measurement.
{"formula": "La2MgZnTe5", "space_group": "Cmc2_1", "property": "self-trapping of a carrier as a small polaron", "of": {"carrier": "hole"}, "method": {"name": "r²SCAN+rVV10 supercell at one k-point, searched from several distortions in PBEsol, with the carrier's self-interaction avoided by taking its energy from an orbital of the distorted, neutral cell and its forces from a run with a twentieth of it", "program": "VASP 6.6.1, with our DFT code for the permittivities", "known_error": "In 34 cases in oxides and halides, of which only three were free holes, it agreed with measurement on whether a carrier traps itself."}, "notes": ["Only a few of the crystal's bonds and sites were distorted, so a trap elsewhere isn't ruled out.", "The values leave out spin–orbit coupling.", "The remaining notes are on the crystal's structure and ground state.", "Without spin–orbit coupling, a narrow gap in r²SCAN+rVV10 of a compound of Sb, Te, Hg or Tl can be too wide as well as too narrow.", "With spin–orbit coupling a gap in r²SCAN+rVV10 is usually too narrow, so it needn't be nearer the real one than the gap without."], "caution": "Some of these results are doubtful; see the notes after them.", "values": {"trapping_energy_eV": 0.0}, "structure": {"cell": {"a": 4.366, "b": 19.011, "c": 12.95}, "sites": [["La", "4a", 0, 0.1132, 0], ["La", "4a", 0, 0.1307, 0.3839], ["Mg", "4a", 0, 0.2025, 0.6738], ["Zn", "4a", 0, 0.4367, 0.2318], ["Te", "4a", 0, 0.0468, 0.6246], ["Te", "4a", 0, 0.2861, 0.0231], ["Te", "4a", 0, 0.3103, 0.3335], ["Te", "4a", 0, 0.3544, 0.688], ["Te", "4a", 0, 0.4977, 0.9078]], "relaxed_in": "r²SCAN+rVV10", "starting_structure": "a calculated one from the Alexandria database"}, "ground_state": {"method": "r²SCAN+rVV10", "program": "our DFT code", "energy_above_hull_meV_per_atom": 21, "magnetic_order": "none"}, "notes_on_the_results": {"notes": ["The supercell has 54 atoms, and its images lie 11.5 Å apart. In that cell, at one mean-value k-point, away from Γ, VASP relaxed five starting distortions with PBEsol, in which none bound the hole, and then the likeliest of them with r²SCAN+rVV10. In r²SCAN+rVV10, at that k-point, the undistorted cell's highest filled orbital is 86% on Te and 10% on La, counting only what lies within spheres about the atoms.", "No self-trapped hole was found. From the likeliest starting structure it spread too far to count as localised in both functionals, even when the forces that it exerts on the atoms were artificially increased. So the trapping energy is given as 0. A large polaron, wider than the cell, isn't ruled out.", "A starting distortion around a single atom was calculated for Te, and for no other element. A lower state may have been missed, since the starting structures covered three of the five sites of Te."]}, "run_times": {"this_property": ["Our DFT code, r²SCAN single point, 2 runs (18 atoms): 21 s (20 k-points) and 51 s (80 k-points) on 4 vCPUs (AMD EPYC).", "Our DFT code, r²SCAN single point with band energies (18 atoms, 20 k-points, bands at 48 k-points): 22 s on 16 vCPUs (AMD EPYC).", "Our DFT code, r²SCAN single point with band energies (18 atoms, 20 k-points, bands at 16 k-points): 34 s on 4 vCPUs (AMD EPYC).", "Our DFT code, r²SCAN DFPT Γ-point phonons, permittivity and Born charges with their ground state (18 atoms, 81 k-points, further k-points of its own for the field's response): 5.0 min on 16 vCPUs (AMD EPYC)."]}}